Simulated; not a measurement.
{"formula": "ZnS", "space_group": "P3m1", "property": "spin–orbit splittings at the band edges", "method": {"name": "r²SCAN with spin–orbit coupling", "program": "dft", "known_error": "In our tests on 11 semiconductors with no atom heavier than tellurium, r²SCAN's split-off energies were typically 5% under the measured ones (in Carrier and Wei, arXiv:cond-mat/0403409), while its gaps are usually too narrow, and its spin splittings have had only one test against measurement (Sakano et al., arXiv:1205.3005)."}, "notes": ["The bands, and so the gap, were made self-consistent with spin–orbit coupling, with no atom moved.", "The remaining notes are on the crystal's structure and ground state.", "The gap in r²SCAN is typically 20 to 30% too narrow, by our tests."], "values": {"r²SCAN_gap_without_the_coupling_eV": 2.72, "r²SCAN_gap_with_the_coupling_eV": 2.7, "valence_top_at": "Γ", "conduction_bottom_at": "Γ", "valence_spin_splitting_meV": 0, "valence_spin_splitting_coefficient_α_eV_Å": "under 0.05", "conduction_spin_splitting_meV": 0, "conduction_spin_splitting_coefficient_α_eV_Å": "under 0.05"}, "measured": ["Measured on ZnS (zinc-blende, F-43m): band gap 3.67 eV (298 K, direct, optical absorption).", "Measured on ZnS (cubic, F-43m): band gap 3.68 eV (298 K).", "Measured on ZnS (sphalerite, F-43m): band gap 3.6 eV."], "structure": {"cell": {"a": 3.81, "c": 56.044}, "sites": [["Zn", "1a", 0, 0, 0], ["Zn", "1a", 0, 0, 0.1112], ["Zn", "1a", 0, 0, 0.2778], ["Zn", "1a", 0, 0, 0.4444], ["Zn", "1a", 0, 0, 0.6666], ["Zn", "1a", 0, 0, 0.7778], ["Zn", "1b", "1/3", "2/3", 0.0556], ["Zn", "1b", "1/3", "2/3", 0.2222], ["Zn", "1b", "1/3", "2/3", 0.3888], ["Zn", "1b", "1/3", "2/3", 0.5555], ["Zn", "1b", "1/3", "2/3", 0.7222], ["Zn", "1b", "1/3", "2/3", 0.8889], ["Zn", "1c", "2/3", "1/3", 0.1667], ["Zn", "1c", "2/3", "1/3", 0.3333], ["Zn", "1c", "2/3", "1/3", 0.4999], ["Zn", "1c", "2/3", "1/3", 0.6111], ["Zn", "1c", "2/3", "1/3", 0.8333], ["Zn", "1c", "2/3", "1/3", 0.9445], ["S", "1a", 0, 0, 0.0416], ["S", "1a", 0, 0, 0.1528], ["S", "1a", 0, 0, 0.3194], ["S", "1a", 0, 0, 0.486], ["S", "1a", 0, 0, 0.7082], ["S", "1a", 0, 0, 0.8194], ["S", "1b", "1/3", "2/3", 0.0973], ["S", "1b", "1/3", "2/3", 0.2639], ["S", "1b", "1/3", "2/3", 0.4305], ["S", "1b", "1/3", "2/3", 0.5972], ["S", "1b", "1/3", "2/3", 0.7639], ["S", "1b", "1/3", "2/3", 0.9306], ["S", "1c", "2/3", "1/3", 0.2084], ["S", "1c", "2/3", "1/3", 0.3749], ["S", "1c", "2/3", "1/3", 0.5415], ["S", "1c", "2/3", "1/3", 0.6527], ["S", "1c", "2/3", "1/3", 0.8749], ["S", "1c", "2/3", "1/3", 0.9861]], "relaxed_in": "r²SCAN", "starting_structure": "a calculated one from the Materials Project"}, "ground_state": {"method": "r²SCAN", "program": "dft", "energy_above_hull_meV_per_atom": 0, "magnetic_order": "none"}, "notes_on_the_results": {"notes": ["Without the coupling, the conduction edge at Γ has three levels within 231 meV. With it, the second pair of levels there lies 220 meV higher than the first, and the third 231 meV higher. The closest fit to one threefold level has a split-off energy of under 1 meV. That doesn't count as a value, since unrelated levels can fit so small an energy by chance.", "Without the coupling, the valence edge isn't a threefold level that lies clear of the other bands, so it gets no split-off energy.", "Spins at the valence edge: the band's two branches lie within 1 meV of each other. Near Γ they have no splitting that is linear in k, or one with a coefficient under 0.05 eV Å. The fit gives about 0.009, which is too small to be resolved here.", "Spins at the conduction edge: the band's two branches lie within 1 meV of each other. Near Γ they have no splitting that is linear in k, or one with a coefficient under 0.05 eV Å."]}, "run_times": {"this_property": ["r²SCAN+SOC single point with band energies (36 atoms, 36 k-points, with a search for the band edges over many further k-points): 3.2 min on 16 vCPUs (AMD EPYC)."]}}